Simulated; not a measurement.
{"formula": "Ba2GeS4", "space_group": "P2_1/m", "property": "Seebeck coefficient against doping and temperature", "of": {"carriers": "electrons"}, "method": {"name": "Boltzmann equation at a constant relaxation time, on r²SCAN's bands with spin–orbit coupling and without rVV10", "program": "The DFT code and BoltzTraP2 26.3.1", "known_error": "In our only tests with gaps over 1 eV in r²SCAN, on three oxides and TiCoSb, whose gaps reach 2.2 eV, it fell short of all 14 measured coefficients, typically by a third. Our checks add no k-points between the lines that a note describes, so a value can occasionally be off by several times what they show, above all where many bands cross near an edge, as in a supercell."}, "notes": ["Each mass is that of one parabolic band with as many electrons and the same conductivity or Seebeck coefficient.", "The values without an axis are for grains of all orientations side by side. In so low a symmetry the axes are the conductivity's principal ones, which are found anew at each doping and temperature.", "While one sign of carrier conducts, the coefficient depends on how the relaxation time changes with energy, and not on its length. The second set of values has scattering in proportion to the density of states, which in doped crystals missed measurements by more, nearly always falling short, and sometimes had the wrong sign.", "The highest power factor is sought among the dopings of 10¹⁷ to 10²¹ per cm³ that give the coefficient the carriers' own sign, and leave the Fermi level within 0.5 eV of the gap.", "Doping only moves the Fermi level in the static crystal's bands, which is crude at 10²¹ per cm³. Phonon drag and polarons are left out, and whether the crystal can be so doped or so heated isn't calculated.", "The remaining notes are on the crystal's structure and ground state.", "The gap in r²SCAN+rVV10 is typically 20 to 30% too narrow, by our tests."], "values": {"net_doping_per_cm3": [1e+18, 1e+19, 1e+20, 1e+21], "seebeck_coefficient_microvolt_per_K": {"300 K": [-542, -345, -164, -35], "600 K": [-631, -434, -240, -79], "900 K": [-684, -485, -290, -116]}, "seebeck_coefficient_with_scattering_by_density_of_states_microvolt_per_K": {"300 K": [-476, -281, -106, -12], "600 K": [-572, -374, -184, -44], "900 K": [-628, -430, -236, -74]}, "seebeck_coefficient_by_axis_microvolt_per_K": {"best conducting": {"300 K": [-542, -346, -168, -46], "600 K": [-641, -443, -250, -85], "900 K": [-691, -492, -296, -115]}, "second": {"300 K": [-530, -333, -148, 1], "600 K": [-602, -404, -208, -45], "900 K": [-649, -451, -255, -92]}, "third": {"300 K": [-601, -403, -207, -35], "600 K": [-673, -474, -277, -103], "900 K": [-728, -529, -332, -155]}}, "conductivity_over_relaxation_time_1e18_per_ohm_m_s": {"300 K": [0.032, 0.32, 3.0, 17], "600 K": [0.025, 0.24, 2.3, 16], "900 K": [0.02, 0.2, 1.9, 14]}, "conductivity_over_relaxation_time_by_axis_1e18_per_ohm_m_s": {"best conducting": {"300 K": [0.054, 0.54, 5.0, 34], "600 K": [0.043, 0.43, 4.1, 31], "900 K": [0.036, 0.36, 3.5, 28]}, "second": {"300 K": [0.036, 0.36, 3.2, 11], "600 K": [0.023, 0.23, 2.1, 9.6], "900 K": [0.016, 0.16, 1.5, 8.8]}, "third": {"300 K": [0.0062, 0.063, 0.72, 6.1], "600 K": [0.007, 0.07, 0.71, 6.1], "900 K": [0.0068, 0.068, 0.68, 6.3]}}, "fermi_level_above_the_conduction_band_bottom_eV": {"300 K": [-0.1, -0.04, 0.04, 0.19], "600 K": [-0.26, -0.14, -0.01, 0.18], "900 K": [-0.45, -0.27, -0.08, 0.15]}, "conductivity_mass_in_electron_masses": {"300 K": [0.87, 0.88, 0.95, 1.7], "600 K": [1.1, 1.2, 1.2, 1.8], "900 K": [1.4, 1.4, 1.5, 2.0]}, "seebeck_mass_in_electron_masses": {"300 K": [1.5, 1.5, 1.5, 1.2], "600 K": [1.5, 1.5, 1.5, 1.4], "900 K": [1.5, 1.5, 1.5, 1.4]}, "highest_power_factor_over_relaxation_time_1e10_W_per_m_K2_s": {"300 K": 8.0, "600 K": 15, "900 K": 22}, "doping_at_that_power_factor_per_cm3": {"300 K": 1e+20, "600 K": 2e+20, "900 K": 4e+20}, "seebeck_coefficient_at_that_power_factor_microvolt_per_K": {"300 K": -153, "600 K": -171, "900 K": -171}, "gap_of_these_bands_eV": 2.85}, "structure": {"cell": {"a": 6.7, "b": 6.789, "c": 8.904, "beta": 109.34}, "sites": [["Ba", "2e", 0.208, 0.25, 0.0417], ["Ba", "2e", 0.2944, 0.25, 0.5795], ["Ge", "2e", 0.7954, 0.25, 0.2143], ["S", "2e", 0.5838, 0.25, 0.3594], ["S", "2e", 0.6386, 0.25, 0.951], ["S", "4f", -0.008, 0.0061, 0.7241]], "relaxed_in": "r²SCAN+rVV10", "starting_structure": "a calculated one from the Open Quantum Materials Database"}, "ground_state": {"method": "r²SCAN+rVV10", "program": "dft", "energy_above_hull_meV_per_atom": 0, "magnetic_order": "none"}, "notes_on_the_results": {"notes": ["The bands have a gap of 2.85 eV, against a gap of 2.85 eV without spin–orbit coupling.", "Within 0.3 eV of their bottom, the conduction bands have minima at Γ (one valley), at the zone-boundary point k = (0.5, 0, 0) (one valley, 0.04 eV higher) and at a point near k = (0.3, 0, 0.04) (2 valleys, 0.25 eV higher). Here k is in the reciprocal axes of the conventional cell. Valleys with a barrier of under 15 meV between them count as one. Where two bands cross, the interpolation can make the crossing look like a valley.", "The sums count the calculated bands' states within 1.2 eV of the band edges, with BoltzTraP2's limit on the Fermi function's argument (fd._FD_XMAX) set to 60. For the second set, our script finds the mean squared velocity at each energy in bins of 0.005 meV, on up to eight randomly shifted k-meshes.", "BoltzTraP2 interpolated the bands from 2,274 k-points that symmetry leaves distinct, and misses further points near the edges by about 1 meV. The crystal's lattice planes lie up to 8.4 Å apart, so each k-point near a band edge was put on a line of 16 across the zone, at right angles to those planes. As a check, the sums were repeated with lines of half as many, and with a Fourier series that is smoother from one line to the next, each time with other random shifts. That changes the given tables of Seebeck coefficients and conductivities by 4% or less, with a coefficient's size taken as at least 86 μV/K and at most 500."]}, "run_times": {"this_property": ["r²SCAN single point, 2 runs (14 atoms): 12 s (24 k-points) and 26 s (96 k-points) on 4 vCPUs (AMD EPYC).", "r²SCAN single point with band energies (14 atoms, 24 k-points, bands at 84 k-points): 16 s on 16 vCPUs (AMD EPYC).", "r²SCAN single point with band energies (14 atoms, 24 k-points, bands at 21 k-points): 18 s on 4 vCPUs (AMD EPYC).", "r²SCAN+SOC single point with band energies, 3 runs (14 atoms, 24 k-points): from 28 s (bands at 35 k-points) to 2.4 min (bands at 115 k-points) on 16 vCPUs, summing to 3.6 min.", "r²SCAN+SOC single point with band energies, 8 runs (14 atoms, 24 k-points): from 62 s to 10 min (both of those: bands at 238 k-points) on 16 vCPUs (Intel Xeon), summing to 29 min.", "BoltzTraP2, band interpolation and Boltzmann transport, 3 runs (14 atoms, 15 bands): from 18 s (1,146 irreducible k-points) to 43 s (2,274 irreducible k-points) on 4 vCPUs (AMD EPYC), summing to 88 s.", "BoltzTraP2, band interpolation and search for valleys (14 atoms, 15 bands, 374 irreducible k-points): 2 s on 4 vCPUs (Intel Xeon).", "Together these used 9.0 vCPU-hours."]}}